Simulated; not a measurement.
{"formula": "ZnMnF4", "space_group": "C2/c", "property": "electric field gradients and quadrupole couplings", "method": {"name": "r²SCAN+U (U = 1.7 eV on Mn)", "program": "dft", "known_error": "In our tests on 74 crystals, none a known magnet or with a U, 83 quadrupole couplings lay typically 10% from the measured ones, but small ones can be far off, and in four salts with nearly degenerate d orbitals Fe's Mössbauer splittings were mostly 1.6 to 3 times too large."}, "notes": ["The gradients are for atoms at rest. Vzz is the tensor's principal value of largest size. A coupling is the size of eQVzz/h, for the isotope's tabulated quadrupole moment Q (Stone, IAEA, INDC(NDS)-0833, 2021). A site's number counts its element's sites in the structure's order.", "The gradients are those of the magnetic state, whose order, uneven filling of the orbitals or slight distortion can give a site a gradient or an asymmetry that the structure's symmetry forbids. Where it makes a site's atoms differ, the largest is given. An NQR line leaves out the hyperfine field of that order, which would split it.", "The remaining notes are on the crystal's structure and ground state.", "In our tests on five chlorides and bromides, the gap in r²SCAN with a U was up to 1.5 eV too narrow. We have tested no fluoride, whose gap may be several eV too narrow.", "r²SCAN+U can choose the wrong magnetic order, or give one to a crystal that really has none."], "caution": "Some of these results are doubtful; see the notes after them.", "structure": {"cell": {"a": 11.103, "b": 5.286, "c": 5.118, "beta": 112.08}, "sites": [["Zn", "4e", 0, 0.2046, 0.25], ["Mn", "4c", 0.25, 0.25, 0], ["F", "8f", 0.1116, 0.0738, 0.6484], ["F", "8f", 0.1366, 0.4216, 0.2167]], "relaxed_in": "r²SCAN+U (U = 1.7 eV on Mn)", "starting_structure": "a calculated one from the Alexandria database"}, "values": {"sites": {"Zn": {"Vzz_1e21_V_per_m2": -3.46, "asymmetry": 0.66, "isotope": "67Zn", "quadrupole_coupling_size_MHz": 10.2, "highest_NQR_line_MHz": 2.86}, "Mn": {"Vzz_1e21_V_per_m2": 5.75, "asymmetry": 0.62, "Vzz_axis": "at 81° to its shortest bond (to F)", "isotope": "55Mn", "quadrupole_coupling_size_MHz": 45.8, "highest_NQR_line_MHz": 12.9}, "F1": {"Vzz_1e21_V_per_m2": -3.93, "asymmetry": 0.84}, "F2": {"Vzz_1e21_V_per_m2": -6.36, "asymmetry": 0.95}}}, "ground_state": {"method": "r²SCAN+U", "program": "dft", "energy_above_hull_meV_per_atom": 50, "magnetic_order": "antiferromagnetic"}, "notes_on_the_results": {"notes": ["By Löwdin's projections, Mn's d orbitals hold 5.17 electrons, and dxy + dx²−y² − (dxz + dyz)/2 − dz² is +0.03, with z along the axis of Vzz. These counts move charge from anions to cations, so they compare only between sites with like neighbours, and to about 0.03 electron. A positive imbalance makes Vzz more positive, but uneven p orbitals, which aren't counted, often outweigh it.", "Where the asymmetry is near 1, Vzz's sign and axis say little.", "The remaining notes are on the crystal's structure and ground state.", "Another structure of this formula, one from Alexandria in space group P2_1/c, lies 47 meV per atom below the crystal."]}, "run_times": {"this_property": ["r²SCAN+U single point with electric field gradients (12 atoms, 294 k-points, spin-polarised): 28 s on 16 vCPUs (AMD EPYC).", "r²SCAN+U single point (12 atoms, 294 k-points, spin-polarised): 30 s on 16 vCPUs (AMD EPYC).", "Together these used 15 vCPU-minutes."]}}